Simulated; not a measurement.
{"formula": "HfS2", "space_group": "P-3m1", "property": "a dopant's or impurity's charge states, levels and formation energy", "of": {"defect": "interstitial Cu"}, "series": ["Guests between the atoms in HfS2 (P-3m1)", "Cu between the atoms in different crystals"], "results": {"r²SCAN+rVV10": {"method": {"name": "r²SCAN+rVV10 supercell at one k-point, searched from several starting structures in PBEsol, corrected for its size, and set against HSE06's band edges, with the energies of the states that are stable or nearly so from a larger supercell of 108 atoms at four k-points", "program": "VASP 6.6.1 for the supercells and the alignment of the band edges, and our DFT code for the host's permittivities, gap in HSE06 and competing phases, with our own scripts for the search, the relaxations and the size correction", "known_error": "As it's run here, against 10 measured levels of interstitials (all in Si or Ge), this method was 0.08 eV off on average, or 7% of the gap (18% at worst), where guessing mid-gap is 27% off. Any that it didn't find in the gap (2) count as at its edge. That passed our mark. The tests of the method as it's run here weren't blind: the calculation, and our rules for which values count, were refined after results on those cases had been seen, though nothing was fitted to them. Formation energies were checked only for 8 interstitial 3d metals in Si, and were 0.43 eV (16%) from measured ones on average, and mostly too low.", "formation_energies": "They are VASP's, all lowered by 0.01 eV, which is our DFT code's difference from it on single points at a charge of +1, each with its own elements. That is because VASP's PAW files here are lighter."}, "values": {"host_band_gap_in_HSE06_eV": 1.85, "stable_charges": [1, 0], "transition_levels": [{"charges": "+1/0", "rests_on": "a hydrogen-like model with r²SCAN's band mass", "above_valence_band_eV": 1.83, "below_conduction_band_eV": 0.02, "kind": "shallow donor"}], "formation_energy_with_fermi_level_at_valence_band_top_eV": {"+1": -1.18, "0": 0.65}, "formation_energy_with_fermi_level_in_mid_gap_eV": -0.26, "growth_for_these_energies": {"favours_the_defect": "most", "chemical_potentials_from_elements_at_0_K_eV": {"Cu": 0.0}, "in_equilibrium_with": ["elemental Cu"]}}, "bader_charges": {"method": "Bader's partition of r²SCAN+rVV10's density in our DFT code, on VASP's structures and spins, in units of e. They are usually much smaller than formal charges.", "by_the_cell's_charge": {"+1": {"guest": 0.58, "nearest_neighbours": [{"element": "S", "count": 4, "mean_charge": -1.13, "in_the_perfect_crystal": -1.12}]}}}, "second_code": {"method": "Our DFT code repeated the stable states in r²SCAN+rVV10 as single points on VASP's structures and spins, with its own PAW files and its own energies of the elements. It then searched each for a lower electronic state, with the spin free and the atoms held. The structures, the band edges, any change in a larger supercell and any hydrogen-like estimate are taken from the first calculation, so those aren't checked.", "formation_energy_from_the_elements_in_mid_gap": {"VASP_eV": -0.25, "dft_eV": -0.26, "difference_as_percent": -2.0}, "search_by_charge": {"+1": "It found no state more than 0.05 eV lower."}}}, "HSE06": {"method": {"name": "HSE06 supercell at one k-point, with the atoms relaxed from where r²SCAN+rVV10 left them after a search in PBEsol, and corrected for its size, with r²SCAN+rVV10's changes of energy in a larger supercell of 108 atoms at four k-points", "program": "Our DFT code, after the semilocal runs in VASP 6.6.1, with our own scripts for the search, the relaxations and the size correction", "known_error": "As it's run here, against 9 measured levels of interstitials (all in Si or Ge), this method was 0.13 eV off on average, or 12% of the gap (28% at worst), where guessing mid-gap is 26% off. Any that it didn't find in the gap (2) count as at its edge. That missed our pass mark, since it lacked over a fifth of the levels. It gave no value for 1 more. The tests of the method as it's run here weren't blind: the calculation, and our rules for which values count, were refined after results on those cases had been seen, though nothing was fitted to them."}, "values": {"host_band_gap_eV": 1.86, "stable_charges": [1, 0], "transition_levels": [{"charges": "+1/0", "rests_on": "a hydrogen-like model with r²SCAN's band mass", "above_valence_band_eV": 1.84, "below_conduction_band_eV": 0.02, "kind": "shallow donor"}]}}, "DD-RSH-CAM": {"method": {"name": "DD-RSH-CAM supercell at one k-point, with the atoms relaxed from where r²SCAN+rVV10 left them after a search in PBEsol, and corrected for its size, with r²SCAN+rVV10's changes of energy in a larger supercell of 108 atoms at four k-points", "program": "Our DFT code, after the semilocal runs in VASP 6.6.1, with our own scripts for the search, the relaxations and the size correction", "known_error": "As it's run here, against 9 measured levels of interstitials (all in Si or Ge), this method was 0.23 eV off on average, or 20% of the gap (54% at worst), and mostly too high, where guessing mid-gap is 26% off. Any that it didn't find in the gap (2) count as at its edge. That missed our pass mark, since it lacked over a fifth of the levels. It gave no value for 1 more. The tests of the method as it's run here weren't blind: the calculation, and our rules for which values count, were refined after results on those cases had been seen, though nothing was fitted to them."}, "values": {"stable_charges": null, "transition_levels": null}}}, "agreement": "The functionals r²SCAN+rVV10 and HSE06 agree that this defect can turn positive (a donor level), and that it is stable at a charge of +1 and 0. A level counts here however deep it is, and needn't dope the crystal. The defect has no settled list of charges in DD-RSH-CAM. The one level that can be compared is (+1/0): r²SCAN+rVV10 and HSE06 make it shallow by the same hydrogen-like model, and differ by under 1% of the gap. Levels that aren't settled in DD-RSH-CAM are left out of this comparison, and may differ more. These results aren't independent: the hybrids start from r²SCAN+rVV10's structures and spins, or from each other's, and try no other charge, and r²SCAN+rVV10 takes HSE06's band edges.", "formation_energy_from_the_elements_in_mid_gap": {"about": "The guest comes from its element at 0 K, and any atom that it replaces returns to its own, so no compound limits their chemical potentials. The Fermi level is in the middle of HSE06's gap, and each method has its own lowest charge there. The elements have r²SCAN's structures and magnetic orders in each method, but for weak moments and moves worth under 0.05 eV, and any change that r²SCAN found in a larger supercell is added in each. Unless it's noted otherwise, the r²SCAN and rev-vdW-DF2 values are VASP's, shifted by our DFT code's difference from it on single points in r²SCAN. The HSE06 value comes from the same code and supercells as its levels, with no dispersion forces. The rev-vdW-DF2 value comes from single points in VASP on r²SCAN's structures and spins, at each charge within 0.5 eV of the lowest in r²SCAN. HSE06's and rev-vdW-DF2's formation energies haven't been checked against measurements.", "r²SCAN+rVV10": {"program": "VASP, shifted towards our DFT code", "charge": 1, "energy_eV": -0.26}, "HSE06": {"program": "our DFT code", "charge": 1, "energy_eV": -0.35, "by_charge_with_fermi_level_at_valence_band_top_eV": {"+1": -1.28}}, "rev-vdW-DF2": {"program": "VASP, shifted towards our DFT code", "charge": 1, "energy_eV": -0.24}, "agreement": {"on_the_sign": "they agree", "spread_eV": 0.11, "spread_as_percent_of_the_mean_size": 39}}, "explaining_quantities": {"about": "These are for the first supercell, and the charges that came out stable, except those whose energy is only an estimate. Each functional relaxes from the last one's structure, and stops once it's predicted to gain under 8 meV more (16 in r²SCAN, after its first step), so distances may be a few hundredths of an Å off its own minimum, or still the last one's. One k-point can split bonds that should be equal, by as much as 6% for a soft centre in a narrow gap, and so a splitting of that size doesn't show a real distortion. A guest's move off its site may be false too. Orbitals are Kohn–Sham ones at the supercell's one k-point, which misses the band edges, and count from that functional's own valence-band top with no correction for the cell's charge, so they aren't transition levels. The nearest atoms needn't all be bonded.", "host_band_edges_on_r²SCAN+rVV10's_structure_with_the_mean_potentials_aligned": {"r²SCAN+rVV10": {"valence_band_top_eV": 0.0, "conduction_band_bottom_eV": 1.35}, "HSE06": {"valence_band_top_eV": -0.3, "conduction_band_bottom_eV": 1.55}}, "host_static_permittivity_in_r²SCAN_principal_values": [5.4, 35.5, 35.5], "r²SCAN+rVV10": {"moments_and_shares": "within VASP's atomic spheres", "by_charge": {"+1": {"nearest_atoms_Å": {"S": [2.25, 2.26, 2.28, 2.28]}, "largest_move_of_a_host_atom_Å": 0.07, "the_cell's_moment_μB": 0, "highest_filled_orbital": {"eV": -0.19, "percent_on_the_guest": 10}, "lowest_empty_orbital": {"eV": 1.48, "percent_on_the_guest": 3}}}}, "HSE06": {"moments_and_shares": "Hirshfeld's and Voronoi's, in our DFT code", "by_charge": {"+1": {"nearest_atoms_Å": {"S": [2.25, 2.28, 2.29, 2.3]}, "largest_move_of_a_host_atom_Å": 0.09, "the_cell's_moment_μB": 0, "highest_filled_orbital": {"eV": -0.22, "percent_on_the_guest": 4}, "lowest_empty_orbital": {"eV": 2.0, "percent_on_the_guest": 2}}}}, "DD-RSH-CAM": {"moments_and_shares": "Hirshfeld's and Voronoi's, in our DFT code", "by_charge": {"+1": {"is_settled": false, "nearest_atoms_Å": {"S": [2.26, 2.32, 2.32, 2.33]}, "largest_move_of_a_host_atom_Å": 0.14, "the_cell's_moment_μB": 0, "highest_filled_orbital": {"eV": -0.24, "percent_on_the_guest": 2}, "lowest_empty_orbital": {"eV": 2.21, "percent_on_the_guest": 1}}, "0": {"is_settled": false, "nearest_atoms_Å": {"S": [2.27, 2.31, 2.31, 2.32]}, "largest_move_of_a_host_atom_Å": 0.13, "the_cell's_moment_μB": 1, "moment_on_the_guest_μB": 0.01, "highest_filled_orbital": {"eV": 1.79, "percent_on_the_guest": 1}, "lowest_empty_orbital": {"eV": 2.23, "percent_on_the_guest": 1}}}}}, "structure": {"host": {"relaxed_in": "r²SCAN+rVV10", "relaxed_by": "our DFT code", "cell": {"a": 3.63, "c": 5.88}, "sites": [["Hf", "1a", 0, 0, 0], ["S", "2d", "1/3", "2/3", 0.2446]], "starting_structure": "a calculated one from the Materials Project"}, "defect_in_r²SCAN+rVV10": {"supercell_vectors_Å": [[10.891, 0.0, 0.0], [5.446, 9.432, 0.0], [0.0, 0.0, 11.76]], "the_16_nearest_atoms_from_the_guest_by_charge_Å": {"+1": [["S", 0.03, 0.0, 2.25], ["S", -1.82, 1.08, -0.79], ["S", 0.03, -2.14, -0.79], ["S", 1.86, 1.06, -0.8], ["Hf", -1.81, -1.06, -2.27], ["Hf", 0.02, 2.12, -2.28], ["Hf", 1.87, -1.06, -2.28], ["S", 0.03, -0.01, -3.66], ["S", -3.59, -0.01, 2.21], ["S", -1.77, 3.13, 2.21], ["S", -1.78, -3.14, 2.21], ["S", -3.6, -2.09, -0.8], ["S", 1.84, 3.13, 2.21], ["Hf", -1.83, -1.07, 3.69], ["S", 1.84, -3.14, 2.21], ["S", 0.03, 4.18, -0.81]]}}}, "notes": {"on all the methods": ["Charges from +3 to −1 were calculated, in a supercell of 54 atoms whose images lie 10.9 Å apart. There, at one mean-value k-point, away from Γ, VASP relaxed 16 defect structures with PBEsol, and then, with r²SCAN+rVV10, the best at each charge that the defect held. A relaxation stops, often at its first step in the second functional, once it is predicted to gain under 4 meV more in the first or 8 meV in the second (16 after its first step), and that gain is counted. One that runs out of steps may have up to 50 meV left. The size correction (after Kumagai and Oba) uses a static permittivity of 5 to 36 by axis. Of the structures in PBEsol, 4 began from random places, at a charge of +1. Where PBEsol left other forms near the best there, the lowest few were relaxed in r²SCAN+rVV10 too. That stage found no clearly lower state that is counted.", "Only its likeliest places and some random ones were calculated, so a lower one may have been missed.", "A guest that takes a host atom's site, and leaves that atom between the others, can count as this defect too, but the search often misses such forms. The values aren't compared with those of the two as separate defects, which may cost less.", "Every value leaves out spin–orbit coupling, which in r²SCAN+rVV10 hardly changes the host's gap.", "The host was relaxed with its symmetry kept. On a coarser k-mesh that both codes took, VASP's gap with the supercell's PAW files differs from our DFT code's in HSE06 by −0.019 eV (−1.0%), and in DD-RSH-CAM by −0.070 eV (−3.4%). The conduction-band bottom is set by our DFT code's gap, so depths below it from VASP's cells would change by as much against VASP's own.", "DD-RSH-CAM's share of exact exchange comes from the electronic permittivity in r²SCAN, and wasn't made self-consistent. Fitted to the screening in the random-phase approximation on r²SCAN's bands, its inverse range is 1.31 Å⁻¹.", "The search can still miss a lower structure. In 91 settled defects of a random sample, twelve further random starting structures at each charge that they held lowered the least energy at some Fermi level by over 0.1 eV in 11, in r²SCAN's first supercell. The median of those falls was 0.4 eV (17% of the gap), and the largest 1.9 eV. Counting unstable charges too, 27 of 424 states fell by over 0.1 eV. This record's values include no such further random structures.", "To scale any error here, 0.1 eV is 5.4% of this crystal's gap in HSE06. The tests and other runs of ours that the methods' notes cite mostly used earlier builds of the programs."], "on r²SCAN+rVV10": ["Aligned by the mean electrostatic potential, HSE06's valence-band top lies 0.30 eV below r²SCAN+rVV10's, and its conduction-band bottom 0.20 eV above r²SCAN+rVV10's, whose gap is 1.35 eV with the supercell's settings. Unless it is said below, a deep level stays put while those edges move, so its depth changes by that edge's shift.", "With r²SCAN+rVV10, VASP also relaxed the states that are stable or nearly so in a larger supercell, of 108 atoms whose images lie 13.9 Å apart, and corrected them likewise. That changed their energies by +0.06 eV at +1. In that cell they and the perfect crystal were last relaxed with four k-points in place of one, which by itself changed their energies by up to 0.01 eV. The results include those changes, while the structures are the first cell's. Any other charge takes the change of the nearest one that was repeated. Counting from the valence-band top, the first cell alone gave (+1/0) shallow, about 0.024 eV from the conduction-band bottom by a hydrogen-like model.", "The level (+1/0) is shallow: no deeper state of its electron was found by a search that began in PBEsol, and a hydrogen-like model with a calculated band mass of 0.63 free-electron masses binds it by roughly 0.024 eV.", "At a charge of +1, it has 4 S at 2.25 to 2.28 Å.", "Where Cu has a partly filled d or f shell, its levels are less sure, since r²SCAN misplaces such a shell.", "With the Fermi level less than 1.18 eV above the valence-band top its energy is below zero, so it would form until it had pushed the Fermi level back.", "The chemical potentials rest on energies at 0 K in r²SCAN+rVV10, by our DFT code, of the elements, the host and any competing phases, each relaxed within its symmetry and searched for lower magnetic states in small cells. Those phases were picked from lists of known and predicted crystals by earlier calculations and learned potentials' estimates, so one may have been missed. Unmeasured cells that seem to be only the host with a little of the guest weren't counted.", "Only the nearest neighbours are listed, so longer bonds may be left out."], "on HSE06": ["Our DFT code then relaxed the perfect cell and two of the defect's structures in HSE06, on the same lattice but without dispersion forces. The perfect cell's atoms moved by up to 0.01 Å, which gained 0.01 eV, and the defect's structures were given the same moves beforehand. The valence-band top and the gap of 1.86 eV are HSE06's by our DFT code for the crystal's own cell, whose atoms were relaxed likewise, but on a k-mesh and with its symmetry kept. That widened the gap by 0.01 eV.", "At each structure's end our DFT code searched for a lower electronic state, with the net spin free. The atoms were held in that search, so it can miss a state that is lower only once they have moved. For the states that count it found none more than 0.03 eV lower.", "With r²SCAN+rVV10, VASP also relaxed the states that are stable or nearly so in a larger supercell, of 108 atoms whose images lie 13.9 Å apart, and corrected them likewise. That changed their energies by +0.06 eV at +1. In that cell they and the perfect crystal were last relaxed with four k-points in place of one, which by itself changed their energies by up to 0.01 eV. HSE06 wasn't run in that cell, and its energies at those charges are given the same changes. Any other charge takes the change of the nearest one that was repeated.", "As the Fermi level rises through the gap, the defect's charge goes from +1 to 0. (+1/0) is shallow: no deeper state of its electron was found, and a hydrogen-like model with a calculated band mass of 0.63 free-electron masses binds it by roughly 0.024 eV. No negative state was found to be stable in the gap.", "Counting from the valence-band top, the study from r²SCAN+rVV10's energies, in HSE06's gap of 1.85 eV on r²SCAN's structure, has (+1/0) shallow, about 0.024 eV from the conduction-band bottom by a hydrogen-like model.", "At a charge of +1, it has 4 S at 2.25 to 2.30 Å.", "The defect's own relaxation in HSE06 gained 0.03 eV at +1 and 0.03 eV at 0.", "Where Cu has a partly filled d or f shell, its levels are less sure, since its starting structures and spins come from semilocal functionals, and a hybrid too can misplace such a shell.", "A shallow level's depth isn't the hybrid's own, since the model takes the mass and permittivity that the study in r²SCAN used.", "Only the nearest neighbours are listed, so longer bonds may be left out."], "on DD-RSH-CAM": ["Our DFT code then relaxed the perfect cell and two of the defect's structures in DD-RSH-CAM, on the same lattice but without dispersion forces. The perfect cell's atoms moved by up to 0.01 Å, which gained 0.02 eV, and the defect's structures were given the same moves beforehand. The valence-band top and the gap of 2.07 eV are DD-RSH-CAM's by our DFT code for the crystal's own cell, whose atoms were relaxed likewise, but on a k-mesh and with its symmetry kept. That hardly changed the gap. DD-RSH-CAM's share of exact exchange falls from 100% at short range to 13% at long range, which is the inverse of the crystal's electronic permittivity, and is half way between at 0.4 Å. Where a band edge is made of d levels whose shell isn't full, DD-RSH-CAM's gap can be far too wide: by 1 to 3 eV in the monoxides from MnO to NiO (Liu et al., 2020, J. Phys.: Condens. Matter 32, 015502). In our tests it is 0.7 eV too wide in TiO₂, whose shell is empty, and in LiCoO₂, whose cobalt has no moment, it is 6.5 eV where HSE06 gives 4.2.", "At each structure's end our DFT code searched for a lower electronic state, with the net spin free. The atoms were held in that search, so it can miss a state that is lower only once they have moved. For the states that count it found none more than 0.03 eV lower.", "With r²SCAN+rVV10, VASP also relaxed the states that are stable or nearly so in a larger supercell, of 108 atoms whose images lie 13.9 Å apart, and corrected them likewise. That changed their energies by +0.06 eV at +1. In that cell they and the perfect crystal were last relaxed with four k-points in place of one, which by itself changed their energies by up to 0.01 eV. DD-RSH-CAM wasn't run in that cell, and its energies at those charges are given the same changes. Any other charge takes the change of the nearest one that was repeated.", "Its levels in DD-RSH-CAM aren't settled, since at a charge of 0 a carrier has a wide orbital, which in so small a cell gains up to 0.2 eV too much by exchange with itself.", "Counting from the valence-band top, the study from r²SCAN+rVV10's energies, in HSE06's gap of 1.9 eV, has (+1/0) shallow, about 0.024 eV from the conduction-band bottom by a hydrogen-like model.", "These further numbers aren't settled. By DD-RSH-CAM's own states, at +1 and 0, (+1/0) lies 0.06 eV below the conduction-band bottom. The energy of so spread an electron depends on the cell. At its one k-point, the perfect crystal's lowest empty level lies 0.25 eV above the conduction-band bottom, and the electron gains up to 0.23 eV by exchange with itself."]}, "run_times": ["HSE06 single point, with a search for lower states, in our DFT code (54 atoms): 369 s on 8 vCPUs (AMD EPYC).", "HSE06 relaxation, with a search for lower states, in our DFT code, 3 runs (54 to 55 atoms): 183 to 5,729 s each on 8 vCPUs (AMD EPYC, Intel Xeon).", "HSE06 band edges of the host in our DFT code, 2 runs (3 atoms): 8 to 14 s each on 16 vCPUs (AMD EPYC, Intel Xeon).", "HSE06 relaxation of the host's own cell in our DFT code (3 atoms): 13 s on 8 vCPUs (Intel Xeon).", "DD-RSH-CAM single point, with a search for lower states, in our DFT code (54 atoms): 1,456 s on 8 vCPUs (Intel Xeon).", "DD-RSH-CAM relaxation, with a search for lower states, in our DFT code, 3 runs (54 to 55 atoms): 277 to 4,515 s each on 8 vCPUs (AMD EPYC, Intel Xeon).", "DD-RSH-CAM band edges of the host in our DFT code, 2 runs (3 atoms): 10 to 20 s each on 16 vCPUs (AMD EPYC, Intel Xeon).", "DD-RSH-CAM relaxation of the host's own cell in our DFT code (3 atoms): 11 s on 8 vCPUs (AMD EPYC).", "HSE06 single point of a reference in our DFT code (1 atoms): 14 s on 8 vCPUs (AMD EPYC).", "r²SCAN+rVV10 single point, with a search for lower states, in our DFT code, 2 runs (54 to 55 atoms): 51 to 109 s each on 8 vCPUs (AMD EPYC, Intel Xeon).", "r²SCAN+rVV10 single point of a reference in our DFT code (1 atoms): 3 s on 8 vCPUs (AMD EPYC)."]}